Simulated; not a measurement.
{"formula": "Pt5Zn2Ga", "space_group": "Pbam", "property": "relaxed structure and formation energy", "method": {"name": "r²SCAN", "program": "our DFT code", "known_error": "On alloys and other crystals with few anions or none in our tests, it missed measured formation enthalpies by 0.05 eV per atom and volumes by 1.5% on average. Its competing phases and elements may have used any of our builds. Put on one zero, their energies agreed within 0.13 meV per atom in nine of ten, but about one magnetic run in fifty ended in another state."}, "notes": ["A learned potential took the relaxation's first steps, and DFT finished it. No distortion of lower symmetry was looked for, except any that an order of spins or orbitals brings, so the crystal may be unstable against one.", "The values with spin–orbit coupling rest on a further run, with no atom moved. All the others leave it out. In our tests on six compounds, our DFT code and VASP differed by 0.01 eV per atom on average in the coupling's effect on the formation energy.", "The hull is built from a list of measured and predicted phases of these elements, in the same method. Most of those were relaxed by a learned potential and then loosely by DFT, which in a few left the potential's cell as it was.", "In our tests the cohesive energies of 22 transition metals missed by 0.4 eV per atom on average, and a compound carries its elements' errors in proportion.", "The states at the Fermi level are averaged over about 0.1 eV.", "A label such as Pt1 counts that element's sites, in the structure's order.", "The formation energy is relative to fcc Pt, hcp Zn and α-Ga.", "Our list of phases has no other structure of this formula, so none was compared."], "values": {"formation_energy_eV_per_atom": -0.563, "energy_above_hull_meV_per_atom": 0, "cohesive_energy_eV_per_atom": 4.84, "band_gap_eV": 0.0, "states_at_fermi_level_per_eV_per_atom": 0.4, "unenhanced_sommerfeld_coefficient_mJ_per_K2_per_mol_of_atoms": 0.95, "density_g_per_cm3": 16.73, "volume_Å3_per_atom": 14.59, "magnetic_order": "none", "formation_energy_with_spin_orbit_eV_per_atom": -0.528, "band_gap_with_spin_orbit_eV": 0.0, "states_at_fermi_level_with_spin_orbit_per_eV_per_atom": 0.39, "dimensions_of_bonding": 3, "is_polar": false, "nearest_neighbours_Å": {"Pt–Ga": 2.56, "Pt–Zn": 2.65}, "neighbours": {"Pt1": "4 Zn at 2.69 Å, 2 Ga at 2.73 Å and 6 Pt (2 at 2.82 and 4 at 2.83 Å) [cuboctahedron]", "Pt2": "1 Ga at 2.57 Å, 4 Zn (2 at 2.65 and 2 at 2.74 Å) and 7 Pt at 2.74 to 2.89 Å [cuboctahedron]", "Pt3": "2 Ga at 2.56 Å, 4 Zn at 2.66 to 2.84 Å and 6 Pt (4 at 2.83 and 2 at 2.89 Å)", "Zn": "10 Pt at 2.65 to 2.84 Å and 2 Ga at 3.04 Å [cuboctahedron]", "Ga": "8 Pt (4 at 2.56, 2 at 2.57 and 2 at 2.73 Å) and 4 Zn at 3.04 Å [distorted cuboctahedron]"}, "shortest_distances_of_other_pairs_Å": {"Zn–Zn": 3.6}, "lowest_mixture_of_other_formulas": [{"formula": "Pt3Ga", "space_group": "P4/mbm", "share_of_atoms": 0.5, "formation_energy_eV_per_atom": -0.48, "structure_is_from": "the Materials Project"}, {"formula": "PtZn", "space_group": "P4/mmm", "share_of_atoms": 0.5, "formation_energy_eV_per_atom": -0.632, "structure_is_from": "the Materials Project"}], "energy_above_that_mixture_meV_per_atom": -7}, "structure": {"cell": {"a": 5.456, "b": 10.687, "c": 4.004}, "sites": [["Pt", "2a", 0, 0, 0], ["Pt", "4g", 0.0634, 0.2615, 0], ["Pt", "4h", 0.2004, 0.6081, 0.5], ["Zn", "4h", 0.1833, 0.86, 0.5], ["Ga", "2c", 0, 0.5, 0]], "relaxed_in": "r²SCAN", "before_relaxation": {"source": "a calculated one from the Alexandria database", "space_group": "Pbam", "cell": {"a": 5.514, "b": 10.755, "c": 4.053}, "sites": [["Pt", "2a", 0, 0, 0], ["Pt", "4g", 0.0658, 0.2609, 0], ["Pt", "4h", 0.1995, 0.6081, 0.5], ["Zn", "4h", 0.1827, 0.8601, 0.5], ["Ga", "2c", 0, 0.5, 0]]}}, "notes_on_the_results": {"notes": ["The relaxed crystal is itself among the listed phases, one from Alexandria.", "No lower state came from starting with parallel spins."]}, "run_times": {"relaxation_and_ground_state": ["The learned potential PET-MAD, first guess at the structure, which DFT may not use (16 atoms): 13 s on 4 vCPUs (AMD EPYC).", "Our DFT code, r²SCAN single point, 2 runs (16 atoms): 21 s (140 k-points, light settings) and 33 s (48 k-points, spin-polarised) on 4 vCPUs (Intel Xeon).", "Our DFT code, r²SCAN single point, 3 runs (16 atoms): from 7 s (140 k-points, spin-polarised, light settings) to 18 s (378 k-points) on 16 vCPUs, summing to 38 s.", "Our DFT code, r²SCAN relaxation (16 atoms, 180 k-points, 6 steps): 31 s on 16 vCPUs (Intel Xeon).", "Our DFT code, r²SCAN single point with band energies (16 atoms, 192 k-points, bands at 183 k-points): 31 s on 16 vCPUs (Intel Xeon).", "Our DFT code, r²SCAN single point with density of states (16 atoms, 108 k-points, 864-point k-mesh for the density of states): 24 s on 16 vCPUs (Intel Xeon).", "Our DFT code, r²SCAN+SOC single point with density of states (16 atoms, 108 k-points, 864-point k-mesh for the density of states): 83 s on 16 vCPUs (Intel Xeon).", "Together these used 60 vCPU-minutes."]}}